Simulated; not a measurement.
{"material": "amorphous Al₂Be₂O₅ on GaN", "family": "amorphous insulators on GaN and silicon carbide", "design": {"channel": "GaN", "host": "Al", "guest": "Be", "share": 0.5, "nitrogen": 0}, "what": "one periodic stack of amorphous Al₂Be₂O₅ and GaN(0001), with two interfaces", "formula": "Al32Be32Ga120H18N120O89", "method": "Quenched from the melt with the learned potential PET-MAD, and partly relaxed in r²SCAN with the channel's inner planes held. The barriers use this stack's line-up, HSE06 edges for the channel, and dielectric-dependent PBE0 edges for the vibrating glass. The channel is two mirrored halves, whose backs are capped with hydrogen and face each other across a gap.", "check_against_measurements": {"summary": "Barriers for holes were compared with 18 photoemission values from three groups, mostly of simple oxides on GaN. A change of insulator within one group's values was 0.63 eV off, against 1.03 eV for predicting no change, but among the metal oxides alone it was hardly better than predicting no change. Barriers for electrons failed the same check (1.6 eV off, no better than no change), and oxynitrides, the interface's own dipole and the other properties are unchecked.", "properties": {"barrier for holes": {"bar": "missed, with an error in a change of 0.63 eV, where 0.5 was allowed and predicting no change gives 1.03", "least_change_taken_as_resolved": "0.65 eV"}}, "failed": {"barrier for electrons": "an error in a change of 1.63 eV, against a bar of 0.50 and 1.60 for predicting no change"}}, "known_limit": "Against 12 measured cases on GaN and SiC, ten of this method's conduction edges were within about 0.8 eV, as often high as low. MgO's was about 3 eV too low, and that of an oxide of Al and Ti 1.5 eV too high. So a change in the barrier for electrons between insulators was no better than predicting none.", "caveats": ["By our own rule, a cell is partly crystallised if its cations' strongest Bragg peak is over half a perfect crystal's. Glassy ones have 0.15 to 0.4 of it, and some lie between.", "The hybrid's gaps of these glasses can miss those of real films by about 2 eV either way. Silica's is 9.9 eV against a measured 8.9 (Afanas'ev and Stesmans, 2000), and MgO's barriers on GaN are 2.3 eV for holes and 0.1 for electrons, against a measured 1.2 and 2.8 (Supardan and colleagues, 2019)."], "against_photoemission": "This very pair wasn't compared. In the check's Al₂O₃ on GaN, the insulator's conduction edge over the channel's valence edge is 0.13 eV above the median of 3 series of measurements (whose values span 0.8 eV), and the barrier for holes is within 0.1 eV of the median of 2 series of measurements (whose values span 0.8 eV). In the check's Al₀.₆₄Ti₀.₃₆O₁.₆₈ on GaN, the insulator's conduction edge over the channel's valence edge is 1.55 eV above one group's measured value, and the barrier for holes is 0.66 eV above one group's measured value. This design may miss by another amount.", "quench_ps": 14.1, "partly_crystallised": false, "strongest_bragg_peak_of_the_cations": 0.145, "barriers_ev": {"electrons": 2.756, "holes": 1.76}, "r2scan_gap_at_one_k_point_ev": 1.949, "largest_force_left_ev_angstrom": 0.073, "structure_from_learned_potential": {"lattice_angstrom": [[9.567, 5.524, 0.0], [-9.567, 5.524, 0.0], [0.0, 0.0, 47.213]], "sites_fractional": [["Ga", 0.0017, 0.5005, 0.5893], ["Ga", 0.1679, 0.8313, 0.5931], ["Ga", 0.0023, 0.0057, 0.5935], ["Ga", 0.1683, 0.3378, 0.5943], ["Ga", 0.3364, 0.6628, 0.5943], ["Ga", 0.3335, 0.1666, 0.5937], ["Ga", 0.5112, 0.5043, 0.5961], ["Ga", 0.6739, 0.8437, 0.5949], ["Ga", 0.4962, 0.9976, 0.5951], ["Ga", 0.6659, 0.3254, 0.596], ["Ga", 0.8375, 0.6679, 0.5922], ["Ga", 0.8382, 0.1721, 0.5923], ["N", 0.1733, 0.6676, 0.5792], ["N", 0.3324, 0.0002, 0.5804], ["N", 0.1706, 0.1717, 0.5807], ["N", 0.3422, 0.4995, 0.5815], ["N", 0.5021, 0.8341, 0.5816], ["N", 0.5037, 0.3336, 0.5822], ["N", 0.6709, 0.6734, 0.5816], ["N", 0.8381, 0.0056, 0.5796], ["N", 0.6651, 0.1616, 0.5808], ["N", 0.8273, 0.4947, 0.5798], ["N", 0.003, 0.8381, 0.5804], ["N", 0.0034, 0.3342, 0.5785], ["Ga", 0.1686, 0.6675, 0.5384], ["Ga", 0.3334, 0.0, 0.5391], ["Ga", 0.1672, 0.1675, 0.5393], ["Ga", 0.3348, 0.4999, 0.5397], ["Ga", 0.5004, 0.8337, 0.5398], ["Ga", 0.501, 0.3338, 0.54], ["Ga", 0.6665, 0.6676, 0.5396], ["Ga", 0.8338, 0.0004, 0.5388], ["Ga", 0.6661, 0.166, 0.5393], ["Ga", 0.8312, 0.4984, 0.5387], ["Ga", 0.0007, 0.8345, 0.539], ["Ga", 0.0006, 0.3327, 0.538], ["N", 0.0, 0.5, 0.5257], ["N", 0.1667, 0.8333, 0.5257], ["N", 0.0, 0.0, 0.5257], ["N", 0.1667, 0.3333, 0.5257], ["N", 0.3333, 0.6667, 0.5257], ["N", 0.3333, 0.1667, 0.5257], ["N", 0.5, 0.5, 0.5257], ["N", 0.6667, 0.8333, 0.5257], ["N", 0.5, 0.0, 0.5257], ["N", 0.6667, 0.3333, 0.5257], ["N", 0.8333, 0.6667, 0.5257], ["N", 0.8333, 0.1667, 0.5257], ["Ga", 0.0, 0.5, 0.4843], ["Ga", 0.1667, 0.8333, 0.4843], ["Ga", 0.0, 0.0, 0.4843], ["Ga", 0.1667, 0.3333, 0.4843], ["Ga", 0.3333, 0.6667, 0.4843], ["Ga", 0.3333, 0.1667, 0.4843], ["Ga", 0.5, 0.5, 0.4843], ["Ga", 0.6667, 0.8333, 0.4843], ["Ga", 0.5, 0.0, 0.4843], ["Ga", 0.6667, 0.3333, 0.4843], ["Ga", 0.8333, 0.6667, 0.4843], ["Ga", 0.8333, 0.1667, 0.4843], ["N", 0.1667, 0.6667, 0.4707], ["N", 0.3333, 1.0, 0.4707], ["N", 0.1667, 0.1667, 0.4707], ["N", 0.3333, 0.5, 0.4707], ["N", 0.5, 0.8333, 0.4707], ["N", 0.5, 0.3333, 0.4707], ["N", 0.6667, 0.6667, 0.4707], ["N", 0.8333, 1.0, 0.4707], ["N", 0.6667, 0.1667, 0.4707], ["N", 0.8333, 0.5, 0.4707], ["N", 0.0, 0.8333, 0.4707], ["N", 1.0, 0.3333, 0.4707], ["Ga", 0.1667, 0.6667, 0.4292], ["Ga", 0.3333, 1.0, 0.4292], ["Ga", 0.1667, 0.1667, 0.4292], ["Ga", 0.3333, 0.5, 0.4292], ["Ga", 0.5, 0.8333, 0.4292], ["Ga", 0.5, 0.3333, 0.4292], ["Ga", 0.6667, 0.6667, 0.4292], ["Ga", 0.8333, 1.0, 0.4292], ["Ga", 0.6667, 0.1667, 0.4292], ["Ga", 0.8333, 0.5, 0.4292], ["Ga", 0.0, 0.8333, 0.4292], ["Ga", 1.0, 0.3333, 0.4292], ["N", 0.0, 0.5, 0.4157], ["N", 0.1667, 0.8333, 0.4157], ["N", 0.0, 0.0, 0.4157], ["N", 0.1667, 0.3333, 0.4157], ["N", 0.3333, 0.6667, 0.4157], ["N", 0.3333, 0.1667, 0.4157], ["N", 0.5, 0.5, 0.4157], ["N", 0.6667, 0.8333, 0.4157], ["N", 0.5, 0.0, 0.4157], ["N", 0.6667, 0.3333, 0.4157], ["N", 0.8333, 0.6667, 0.4157], ["N", 0.8333, 0.1667, 0.4157], ["Ga", 0.0, 0.5, 0.3742], ["Ga", 0.1667, 0.8333, 0.3742], ["Ga", 0.0, 0.0, 0.3742], ["Ga", 0.1667, 0.3333, 0.3742], ["Ga", 0.3333, 0.6667, 0.3742], ["Ga", 0.3333, 0.1667, 0.3742], ["Ga", 0.5, 0.5, 0.3742], ["Ga", 0.6667, 0.8333, 0.3742], ["Ga", 0.5, 0.0, 0.3742], ["Ga", 0.6667, 0.3333, 0.3742], ["Ga", 0.8333, 0.6667, 0.3742], ["Ga", 0.8333, 0.1667, 0.3742], ["N", 0.1667, 0.6667, 0.3607], ["N", 0.3333, 1.0, 0.3607], ["N", 0.1667, 0.1667, 0.3607], ["N", 0.3333, 0.5, 0.3607], ["N", 0.5, 0.8333, 0.3607], ["N", 0.5, 0.3333, 0.3607], ["N", 0.6667, 0.6667, 0.3607], ["N", 0.8333, 1.0, 0.3607], ["N", 0.6667, 0.1667, 0.3607], ["N", 0.8333, 0.5, 0.3607], ["N", 0.0, 0.8333, 0.3607], ["N", 1.0, 0.3333, 0.3607], ["H", 0.3333, 1.0, 0.3391], ["H", 0.1667, 0.1667, 0.3391], ["H", 0.3333, 0.5, 0.3391], ["H", 0.5, 0.8333, 0.3391], ["H", 0.6667, 0.6667, 0.3391], ["H", 0.6667, 0.1667, 0.3391], ["H", 0.8333, 0.5, 0.3391], ["H", 0.0, 0.8333, 0.3391], ["H", 1.0, 0.3333, 0.3391], ["Ga", 0.0047, 0.5026, 0.0001], ["Ga", 0.1659, 0.8375, 0.0009], ["Ga", 0.0004, 0.0015, 0.9995], ["Ga", 0.1671, 0.333, 0.9989], ["Ga", 0.3355, 0.6693, 0.9987], ["Ga", 0.3358, 0.1714, 0.0005], ["Ga", 0.5058, 0.4995, 0.999], ["Ga", 0.6694, 0.8339, 0.0007], ["Ga", 0.5024, 0.007, 0.0003], ["Ga", 0.6731, 0.3361, 0.0026], ["Ga", 0.836, 0.6716, 0.9993], ["Ga", 0.8355, 0.1658, 0.0017], ["N", 0.169, 0.6701, 0.0127], ["N", 0.3341, 0.0031, 0.0138], ["N", 0.1678, 0.1675, 0.0132], ["N", 0.3353, 0.5001, 0.012], ["N", 0.502, 0.8382, 0.0127], ["N", 0.5035, 0.3319, 0.0144], ["N", 0.6683, 0.6667, 0.0138], ["N", 0.8342, 0.9999, 0.0144], ["N", 0.6698, 0.1663, 0.0149], ["N", 0.8391, 0.5062, 0.0132], ["N", 0.0009, 0.8375, 0.0143], ["N", 0.0032, 0.3359, 0.014], ["Ga", 0.1673, 0.6671, 0.0546], ["Ga", 0.3335, 0.0006, 0.0551], ["Ga", 0.1665, 0.1665, 0.0547], ["Ga", 0.3336, 0.4998, 0.054], ["Ga", 0.5004, 0.8341, 0.0545], ["Ga", 0.5, 0.3331, 0.0553], ["Ga", 0.667, 0.6663, 0.0548], ["Ga", 0.8335, 0.9997, 0.0553], ["Ga", 0.6669, 0.1659, 0.0557], ["Ga", 0.8347, 0.5018, 0.0549], ["Ga", 0.9999, 0.8341, 0.0551], ["Ga", 0.0009, 0.3338, 0.0551], ["N", 0.0, 0.5, 0.0686], ["N", 0.1667, 0.8333, 0.0686], ["N", 0.0, 0.0, 0.0686], ["N", 0.1667, 0.3333, 0.0686], ["N", 0.3333, 0.6667, 0.0686], ["N", 0.3333, 0.1667, 0.0686], ["N", 0.5, 0.5, 0.0686], ["N", 0.6667, 0.8333, 0.0686], ["N", 0.5, 0.0, 0.0686], ["N", 0.6667, 0.3333, 0.0686], ["N", 0.8333, 0.6667, 0.0686], ["N", 0.8333, 0.1667, 0.0686], ["Ga", 0.0, 0.5, 0.11], ["Ga", 0.1667, 0.8333, 0.11], ["Ga", 0.0, 0.0, 0.11], ["Ga", 0.1667, 0.3333, 0.11], ["Ga", 0.3333, 0.6667, 0.11], ["Ga", 0.3333, 0.1667, 0.11], ["Ga", 0.5, 0.5, 0.11], ["Ga", 0.6667, 0.8333, 0.11], ["Ga", 0.5, 0.0, 0.11], ["Ga", 0.6667, 0.3333, 0.11], ["Ga", 0.8333, 0.6667, 0.11], ["Ga", 0.8333, 0.1667, 0.11], ["N", 0.1667, 0.6667, 0.1236], ["N", 0.3333, 1.0, 0.1236], ["N", 0.1667, 0.1667, 0.1236], ["N", 0.3333, 0.5, 0.1236], ["N", 0.5, 0.8333, 0.1236], ["N", 0.5, 0.3333, 0.1236], ["N", 0.6667, 0.6667, 0.1236], ["N", 0.8333, 1.0, 0.1236], ["N", 0.6667, 0.1667, 0.1236], ["N", 0.8333, 0.5, 0.1236], ["N", 0.0, 0.8333, 0.1236], ["N", 1.0, 0.3333, 0.1236], ["Ga", 0.1667, 0.6667, 0.165], ["Ga", 0.3333, 1.0, 0.165], ["Ga", 0.1667, 0.1667, 0.165], ["Ga", 0.3333, 0.5, 0.165], ["Ga", 0.5, 0.8333, 0.165], ["Ga", 0.5, 0.3333, 0.165], ["Ga", 0.6667, 0.6667, 0.165], ["Ga", 0.8333, 1.0, 0.165], ["Ga", 0.6667, 0.1667, 0.165], ["Ga", 0.8333, 0.5, 0.165], ["Ga", 0.0, 0.8333, 0.165], ["Ga", 1.0, 0.3333, 0.165], ["N", 0.0, 0.5, 0.1786], ["N", 0.1667, 0.8333, 0.1786], ["N", 0.0, 0.0, 0.1786], ["N", 0.1667, 0.3333, 0.1786], ["N", 0.3333, 0.6667, 0.1786], ["N", 0.3333, 0.1667, 0.1786], ["N", 0.5, 0.5, 0.1786], ["N", 0.6667, 0.8333, 0.1786], ["N", 0.5, 0.0, 0.1786], ["N", 0.6667, 0.3333, 0.1786], ["N", 0.8333, 0.6667, 0.1786], ["N", 0.8333, 0.1667, 0.1786], ["Ga", 0.0, 0.5, 0.22], ["Ga", 0.1667, 0.8333, 0.22], ["Ga", 0.0, 0.0, 0.22], ["Ga", 0.1667, 0.3333, 0.22], ["Ga", 0.3333, 0.6667, 0.22], ["Ga", 0.3333, 0.1667, 0.22], ["Ga", 0.5, 0.5, 0.22], ["Ga", 0.6667, 0.8333, 0.22], ["Ga", 0.5, 0.0, 0.22], ["Ga", 0.6667, 0.3333, 0.22], ["Ga", 0.8333, 0.6667, 0.22], ["Ga", 0.8333, 0.1667, 0.22], ["N", 0.1667, 0.6667, 0.2336], ["N", 0.3333, 1.0, 0.2336], ["N", 0.1667, 0.1667, 0.2336], ["N", 0.3333, 0.5, 0.2336], ["N", 0.5, 0.8333, 0.2336], ["N", 0.5, 0.3333, 0.2336], ["N", 0.6667, 0.6667, 0.2336], ["N", 0.8333, 1.0, 0.2336], ["N", 0.6667, 0.1667, 0.2336], ["N", 0.8333, 0.5, 0.2336], ["N", 0.0, 0.8333, 0.2336], ["N", 1.0, 0.3333, 0.2336], ["H", 0.3333, 1.0, 0.2552], ["H", 0.1667, 0.1667, 0.2552], ["H", 0.3333, 0.5, 0.2552], ["H", 0.5, 0.8333, 0.2552], ["H", 0.6667, 0.6667, 0.2552], ["H", 0.6667, 0.1667, 0.2552], ["H", 0.8333, 0.5, 0.2552], ["H", 0.0, 0.8333, 0.2552], ["H", 1.0, 0.3333, 0.2552], ["O", 0.7523, 0.3853, 0.7178], ["O", 0.3519, 0.387, 0.9172], ["Be", 0.4179, 0.9415, 0.8145], ["O", 0.562, 0.5116, 0.6351], ["Al", 0.1623, 0.1047, 0.6527], ["Al", 0.8441, 0.8471, 0.9434], ["Al", 0.4717, 0.1517, 0.6543], ["Be", 0.8635, 0.6812, 0.821], ["O", 0.0542, 0.5648, 0.718], ["O", 0.7773, 0.4736, 0.8744], ["O", 0.1563, 0.9692, 0.6736], ["Be", 0.4601, 0.4112, 0.6591], ["O", 0.6911, 0.1334, 0.7521], ["O", 0.1494, 0.8515, 0.8751], ["O", 0.2386, 0.7314, 0.772], ["Al", 0.6828, 0.872, 0.669], ["O", 0.965, 0.5853, 0.8227], ["Al", 0.8901, 0.4345, 0.7953], ["O", 0.8282, 0.0378, 0.6759], ["Be", 0.2249, 0.9965, 0.8928], ["O", 0.4959, 0.3073, 0.6745], ["Al", 0.8127, 0.5996, 0.7641], ["O", 0.8621, 0.1994, 0.6322], ["O", 0.5556, 0.526, 0.8758], ["Al", 0.9884, 0.0258, 0.8958], ["O", 0.2259, 0.0384, 0.7287], ["O", 0.9167, 0.9932, 0.8621], ["O", 0.4142, 0.9171, 0.73], ["Be", 0.5756, 0.1997, 0.9492], ["O", 0.0094, 0.2028, 0.912], ["O", 0.4506, 0.0587, 0.6872], ["O", 0.3567, 0.4443, 0.672], ["O", 0.8567, 0.1789, 0.9622], ["O", 0.8729, 0.7178, 0.9615], ["Be", 0.7726, 0.2603, 0.6483], ["O", 0.1655, 0.8682, 0.962], ["Be", 0.0189, 0.765, 0.9435], ["Al", 0.8925, 0.4931, 0.6945], ["Be", 0.7065, 0.5653, 0.8681], ["O", 0.7039, 0.3126, 0.9647], ["O", 0.8069, 0.9206, 0.9126], ["O", 0.1715, 0.1886, 0.6843], ["O", 0.977, 0.8391, 0.9171], ["Be", 0.6845, 0.9965, 0.75], ["Al", 0.1791, 0.335, 0.9254], ["Be", 0.5138, 0.8665, 0.8507], ["Al", 0.0933, 0.5828, 0.7547], ["O", 0.5957, 0.1963, 0.8666], ["O", 0.981, 0.9732, 0.7094], ["Al", 0.395, 0.0668, 0.7226], ["O", 0.7839, 0.9652, 0.7321], ["Be", 0.427, 0.9228, 0.8999], ["Be", 0.9719, 0.3283, 0.8988], ["Al", 0.5046, 0.7582, 0.9434], ["O", 0.8723, 0.352, 0.6718], ["Be", 0.2583, 0.8489, 0.8556], ["O", 0.5293, 0.4728, 0.9625], ["Al", 0.4031, 0.7853, 0.7544], ["O", 0.3154, 0.3395, 0.7277], ["O", 0.3769, 0.634, 0.738], ["O", 0.4803, 0.4478, 0.7675], ["Al", 0.5577, 0.4974, 0.8008], ["Al", 0.6002, 0.39, 0.7047], ["Al", 0.1475, 0.8167, 0.6667], ["O", 0.5328, 0.8935, 0.9163], ["Al", 0.4002, 0.814, 0.6517], ["O", 0.0211, 0.435, 0.7761], ["O", 0.7427, 0.6133, 0.7965], ["O", 0.717, 0.9021, 0.6321], ["O", 0.5329, 0.8996, 0.8199], ["O", 0.3406, 0.9873, 0.9118], ["Al", 0.3184, 0.0073, 0.9476], ["O", 0.5762, 0.868, 0.7687], ["Be", 0.7184, 0.6505, 0.7064], ["Be", 0.9377, 0.9122, 0.7968], ["Al", 0.0228, 0.3898, 0.6497], ["O", 0.4479, 0.9755, 0.6339], ["O", 0.3308, 0.5472, 0.874], ["O", 0.0607, 0.6731, 0.9219], ["O", 0.1588, 0.5048, 0.6729], ["O", 0.4933, 0.5893, 0.8185], ["O", 0.8277, 0.3105, 0.9117], ["Be", 0.1364, 0.0443, 0.702], ["Be", 0.4485, 0.5258, 0.9001], ["O", 0.3582, 0.6603, 0.6336], ["O", 0.325, 0.1563, 0.6337], ["O", 0.5564, 0.2777, 0.9223], ["O", 0.0135, 0.6449, 0.673], ["Be", 0.092, 0.5643, 0.9335], ["O", 0.9908, 0.6579, 0.7695], ["Be", 0.869, 0.0575, 0.6434], ["Be", 0.1517, 0.6165, 0.6904], ["Be", 0.3876, 0.2942, 0.7529], ["O", 0.6689, 0.8175, 0.9614], ["Be", 0.6329, 0.8794, 0.7989], ["O", 0.6107, 0.8025, 0.8617], ["O", 0.9861, 0.4983, 0.6274], ["O", 0.343, 0.1747, 0.9596], ["Al", 0.678, 0.3093, 0.8942], ["O", 0.5265, 0.8592, 0.6787], ["O", 0.0216, 0.4245, 0.8691], ["Be", 0.4347, 0.9071, 0.6972], ["O", 0.4735, 0.098, 0.8097], ["O", 0.1592, 0.37, 0.6321], ["Be", 0.8779, 0.0253, 0.7048], ["O", 0.6407, 0.2557, 0.6348], ["O", 0.2576, 0.8445, 0.8226], ["O", 0.507, 0.2452, 0.7348], ["O", 0.4006, 0.8714, 0.8685], ["O", 0.1335, 0.288, 0.9606], ["Al", 0.6825, 0.2771, 0.7471], ["O", 0.0147, 0.9766, 0.768], ["O", 0.7531, 0.5397, 0.6841], ["Be", 0.2776, 0.3299, 0.6958], ["O", 0.754, 0.4155, 0.7717], ["O", 0.8109, 0.709, 0.7363], ["O", 0.9935, 0.8232, 0.8104], ["Al", 0.8524, 0.3251, 0.9489], ["Be", 0.1775, 0.0597, 0.759], ["Al", 0.4816, 0.6012, 0.8536], ["O", 0.488, 0.0482, 0.9616], ["O", 0.1348, 0.4669, 0.9144], ["O", 0.1691, 0.0916, 0.8984], ["O", 0.9654, 0.0092, 0.9609], ["Al", 0.4337, 0.5158, 0.7374], ["O", 0.7854, 0.8935, 0.8076], ["Be", 0.9876, 0.6325, 0.639], ["O", 0.5237, 0.334, 0.8159], ["O", 0.8573, 0.6575, 0.6309], ["Al", 0.6395, 0.8365, 0.8992], ["Al", 0.8939, 0.8943, 0.7401], ["Al", 0.7916, 0.8552, 0.8443], ["O", 0.135, 0.7821, 0.6304], ["O", 0.0092, 0.0518, 0.6321], ["O", 0.713, 0.737, 0.6783], ["Al", 0.106, 0.7493, 0.8006], ["O", 0.0012, 0.4806, 0.9603], ["O", 0.5369, 0.6701, 0.9155], ["Be", 0.0509, 0.7718, 0.8999], ["Be", 0.2742, 0.4995, 0.654], ["Al", 0.7218, 0.6168, 0.6544], ["O", 0.3466, 0.6835, 0.9602], ["Be", 0.179, 0.501, 0.8813], ["Al", 0.6035, 0.2377, 0.8311], ["O", 0.573, 0.5293, 0.7159], ["O", 0.7909, 0.3291, 0.825], ["Be", 0.9785, 0.1538, 0.9513], ["O", 0.2778, 0.7847, 0.6807], ["Be", 0.4141, 0.193, 0.7995], ["Al", 0.4466, 0.3355, 0.9395], ["O", 0.7902, 0.6937, 0.8489], ["O", 0.3081, 0.1693, 0.776], ["Al", 0.9007, 0.4585, 0.8515]]}, "structure_after_r2scan": {"lattice_angstrom": [[9.567, 5.524, 0.0], [-9.567, 5.524, 0.0], [0.0, 0.0, 47.213]], "sites_fractional": [["Ga", 0.0003, 0.4994, 0.5894], ["Ga", 0.1666, 0.8302, 0.5935], ["Ga", 0.0002, 0.0046, 0.5937], ["Ga", 0.1668, 0.3371, 0.5944], ["Ga", 0.3351, 0.6618, 0.5947], ["Ga", 0.331, 0.1646, 0.594], ["Ga", 0.51, 0.5034, 0.5963], ["Ga", 0.672, 0.8421, 0.5949], ["Ga", 0.4947, 0.9962, 0.5954], ["Ga", 0.6641, 0.3241, 0.5962], ["Ga", 0.836, 0.6668, 0.5926], ["Ga", 0.8366, 0.171, 0.5922], ["N", 0.1721, 0.6668, 0.5794], ["N", 0.3311, 0.9991, 0.5804], ["N", 0.1689, 0.1707, 0.5808], ["N", 0.3411, 0.4989, 0.5815], ["N", 0.5005, 0.8329, 0.5815], ["N", 0.5018, 0.3322, 0.5824], ["N", 0.6698, 0.6723, 0.5817], ["N", 0.8362, 0.0043, 0.5796], ["N", 0.6636, 0.1608, 0.5807], ["N", 0.826, 0.4941, 0.5798], ["N", 0.0017, 0.8371, 0.5806], ["N", 0.0021, 0.3334, 0.5784], ["Ga", 0.1686, 0.6675, 0.5387], ["Ga", 0.3332, 0.9999, 0.5393], ["Ga", 0.1671, 0.1676, 0.5394], ["Ga", 0.3347, 0.4999, 0.5399], ["Ga", 0.5002, 0.8336, 0.5399], ["Ga", 0.5007, 0.3336, 0.5402], ["Ga", 0.6665, 0.6676, 0.5398], ["Ga", 0.8336, 0.0003, 0.5389], ["Ga", 0.6658, 0.1658, 0.5394], ["Ga", 0.831, 0.4984, 0.5389], ["Ga", 0.0005, 0.8344, 0.5392], ["Ga", 0.0005, 0.3327, 0.5381], ["N", 0.0, 0.5, 0.5257], ["N", 0.1667, 0.8333, 0.5257], ["N", 0.0, 0.0, 0.5257], ["N", 0.1667, 0.3333, 0.5257], ["N", 0.3333, 0.6667, 0.5257], ["N", 0.3333, 0.1667, 0.5257], ["N", 0.5, 0.5, 0.5257], ["N", 0.6667, 0.8333, 0.5257], ["N", 0.5, 0.0, 0.5257], ["N", 0.6667, 0.3333, 0.5257], ["N", 0.8333, 0.6667, 0.5257], ["N", 0.8333, 0.1667, 0.5257], ["Ga", 0.0, 0.5, 0.4843], ["Ga", 0.1667, 0.8333, 0.4843], ["Ga", 0.0, 0.0, 0.4843], ["Ga", 0.1667, 0.3333, 0.4843], ["Ga", 0.3333, 0.6667, 0.4843], ["Ga", 0.3333, 0.1667, 0.4843], ["Ga", 0.5, 0.5, 0.4843], ["Ga", 0.6667, 0.8333, 0.4843], ["Ga", 0.5, 0.0, 0.4843], ["Ga", 0.6667, 0.3333, 0.4843], ["Ga", 0.8333, 0.6667, 0.4843], ["Ga", 0.8333, 0.1667, 0.4843], ["N", 0.1667, 0.6667, 0.4707], ["N", 0.3333, 1.0, 0.4707], ["N", 0.1667, 0.1667, 0.4707], ["N", 0.3333, 0.5, 0.4707], ["N", 0.5, 0.8333, 0.4707], ["N", 0.5, 0.3333, 0.4707], ["N", 0.6667, 0.6667, 0.4707], ["N", 0.8333, 1.0, 0.4707], ["N", 0.6667, 0.1667, 0.4707], ["N", 0.8333, 0.5, 0.4707], ["N", 0.0, 0.8333, 0.4707], ["N", 1.0, 0.3333, 0.4707], ["Ga", 0.1667, 0.6667, 0.4292], ["Ga", 0.3333, 1.0, 0.4292], ["Ga", 0.1667, 0.1667, 0.4292], ["Ga", 0.3333, 0.5, 0.4292], ["Ga", 0.5, 0.8333, 0.4292], ["Ga", 0.5, 0.3333, 0.4292], ["Ga", 0.6667, 0.6667, 0.4292], ["Ga", 0.8333, 1.0, 0.4292], ["Ga", 0.6667, 0.1667, 0.4292], ["Ga", 0.8333, 0.5, 0.4292], ["Ga", 0.0, 0.8333, 0.4292], ["Ga", 1.0, 0.3333, 0.4292], ["N", 0.0, 0.5, 0.4157], ["N", 0.1667, 0.8333, 0.4157], ["N", 0.0, 0.0, 0.4157], ["N", 0.1667, 0.3333, 0.4157], ["N", 0.3333, 0.6667, 0.4157], ["N", 0.3333, 0.1667, 0.4157], ["N", 0.5, 0.5, 0.4157], ["N", 0.6667, 0.8333, 0.4157], ["N", 0.5, 0.0, 0.4157], ["N", 0.6667, 0.3333, 0.4157], ["N", 0.8333, 0.6667, 0.4157], ["N", 0.8333, 0.1667, 0.4157], ["Ga", 0.0, 0.5, 0.3742], ["Ga", 0.1667, 0.8333, 0.3742], ["Ga", 0.0, 0.0, 0.3742], ["Ga", 0.1667, 0.3333, 0.3742], ["Ga", 0.3333, 0.6667, 0.3742], ["Ga", 0.3333, 0.1667, 0.3742], ["Ga", 0.5, 0.5, 0.3742], ["Ga", 0.6667, 0.8333, 0.3742], ["Ga", 0.5, 0.0, 0.3742], ["Ga", 0.6667, 0.3333, 0.3742], ["Ga", 0.8333, 0.6667, 0.3742], ["Ga", 0.8333, 0.1667, 0.3742], ["N", 0.1667, 0.6667, 0.3607], ["N", 0.3333, 1.0, 0.3607], ["N", 0.1667, 0.1667, 0.3607], ["N", 0.3333, 0.5, 0.3607], ["N", 0.5, 0.8333, 0.3607], ["N", 0.5, 0.3333, 0.3607], ["N", 0.6667, 0.6667, 0.3607], ["N", 0.8333, 1.0, 0.3607], ["N", 0.6667, 0.1667, 0.3607], ["N", 0.8333, 0.5, 0.3607], ["N", 0.0, 0.8333, 0.3607], ["N", 1.0, 0.3333, 0.3607], ["H", 0.3333, 1.0, 0.3391], ["H", 0.1667, 0.1667, 0.3391], ["H", 0.3333, 0.5, 0.3391], ["H", 0.5, 0.8333, 0.3391], ["H", 0.6667, 0.6667, 0.3391], ["H", 0.6667, 0.1667, 0.3391], ["H", 0.8333, 0.5, 0.3391], ["H", 0.0, 0.8333, 0.3391], ["H", 1.0, 0.3333, 0.3391], ["Ga", 0.0014, 0.5, 0.0003], ["Ga", 0.1625, 0.835, 0.0013], ["Ga", 0.9969, 0.9975, 0.0001], ["Ga", 0.1637, 0.3311, 0.9984], ["Ga", 0.3329, 0.6684, 0.999], ["Ga", 0.3326, 0.17, 0.0004], ["Ga", 0.5023, 0.498, 0.999], ["Ga", 0.6664, 0.8324, 0.0001], ["Ga", 0.4986, 0.0056, 0.0001], ["Ga", 0.67, 0.3345, 0.0026], ["Ga", 0.8325, 0.6697, 1.0], ["Ga", 0.8311, 0.1637, 0.0022], ["N", 0.1659, 0.6679, 0.013], ["N", 0.331, 0.0018, 0.0139], ["N", 0.1647, 0.1663, 0.013], ["N", 0.3316, 0.4983, 0.0119], ["N", 0.5, 0.8376, 0.0127], ["N", 0.5009, 0.3306, 0.0143], ["N", 0.6646, 0.6653, 0.0138], ["N", 0.8311, 0.998, 0.0145], ["N", 0.6662, 0.1647, 0.0149], ["N", 0.8362, 0.5039, 0.0135], ["N", 0.9984, 0.8353, 0.0149], ["N", 0.0005, 0.3334, 0.014], ["Ga", 0.1668, 0.6668, 0.0547], ["Ga", 0.3332, 0.0006, 0.055], ["Ga", 0.1662, 0.1666, 0.0546], ["Ga", 0.3329, 0.4994, 0.0539], ["Ga", 0.5003, 0.8343, 0.0544], ["Ga", 0.4997, 0.333, 0.0552], ["Ga", 0.6664, 0.6663, 0.0548], ["Ga", 0.8329, 0.9992, 0.0553], ["Ga", 0.6663, 0.1657, 0.0557], ["Ga", 0.8343, 0.5015, 0.055], ["Ga", 0.9996, 0.8339, 0.0554], ["Ga", 0.0008, 0.3336, 0.055], ["N", 0.0, 0.5, 0.0686], ["N", 0.1667, 0.8333, 0.0686], ["N", 0.0, 0.0, 0.0686], ["N", 0.1667, 0.3333, 0.0686], ["N", 0.3333, 0.6667, 0.0686], ["N", 0.3333, 0.1667, 0.0686], ["N", 0.5, 0.5, 0.0686], ["N", 0.6667, 0.8333, 0.0686], ["N", 0.5, 0.0, 0.0686], ["N", 0.6667, 0.3333, 0.0686], ["N", 0.8333, 0.6667, 0.0686], ["N", 0.8333, 0.1667, 0.0686], ["Ga", 0.0, 0.5, 0.11], ["Ga", 0.1667, 0.8333, 0.11], ["Ga", 0.0, 0.0, 0.11], ["Ga", 0.1667, 0.3333, 0.11], ["Ga", 0.3333, 0.6667, 0.11], ["Ga", 0.3333, 0.1667, 0.11], ["Ga", 0.5, 0.5, 0.11], ["Ga", 0.6667, 0.8333, 0.11], ["Ga", 0.5, 0.0, 0.11], ["Ga", 0.6667, 0.3333, 0.11], ["Ga", 0.8333, 0.6667, 0.11], ["Ga", 0.8333, 0.1667, 0.11], ["N", 0.1667, 0.6667, 0.1236], ["N", 0.3333, 1.0, 0.1236], ["N", 0.1667, 0.1667, 0.1236], ["N", 0.3333, 0.5, 0.1236], ["N", 0.5, 0.8333, 0.1236], ["N", 0.5, 0.3333, 0.1236], ["N", 0.6667, 0.6667, 0.1236], ["N", 0.8333, 1.0, 0.1236], ["N", 0.6667, 0.1667, 0.1236], ["N", 0.8333, 0.5, 0.1236], ["N", 0.0, 0.8333, 0.1236], ["N", 1.0, 0.3333, 0.1236], ["Ga", 0.1667, 0.6667, 0.165], ["Ga", 0.3333, 1.0, 0.165], ["Ga", 0.1667, 0.1667, 0.165], ["Ga", 0.3333, 0.5, 0.165], ["Ga", 0.5, 0.8333, 0.165], ["Ga", 0.5, 0.3333, 0.165], ["Ga", 0.6667, 0.6667, 0.165], ["Ga", 0.8333, 1.0, 0.165], ["Ga", 0.6667, 0.1667, 0.165], ["Ga", 0.8333, 0.5, 0.165], ["Ga", 0.0, 0.8333, 0.165], ["Ga", 1.0, 0.3333, 0.165], ["N", 0.0, 0.5, 0.1786], ["N", 0.1667, 0.8333, 0.1786], ["N", 0.0, 0.0, 0.1786], ["N", 0.1667, 0.3333, 0.1786], ["N", 0.3333, 0.6667, 0.1786], ["N", 0.3333, 0.1667, 0.1786], ["N", 0.5, 0.5, 0.1786], ["N", 0.6667, 0.8333, 0.1786], ["N", 0.5, 0.0, 0.1786], ["N", 0.6667, 0.3333, 0.1786], ["N", 0.8333, 0.6667, 0.1786], ["N", 0.8333, 0.1667, 0.1786], ["Ga", 0.0, 0.5, 0.22], ["Ga", 0.1667, 0.8333, 0.22], ["Ga", 0.0, 0.0, 0.22], ["Ga", 0.1667, 0.3333, 0.22], ["Ga", 0.3333, 0.6667, 0.22], ["Ga", 0.3333, 0.1667, 0.22], ["Ga", 0.5, 0.5, 0.22], ["Ga", 0.6667, 0.8333, 0.22], ["Ga", 0.5, 0.0, 0.22], ["Ga", 0.6667, 0.3333, 0.22], ["Ga", 0.8333, 0.6667, 0.22], ["Ga", 0.8333, 0.1667, 0.22], ["N", 0.1667, 0.6667, 0.2336], ["N", 0.3333, 1.0, 0.2336], ["N", 0.1667, 0.1667, 0.2336], ["N", 0.3333, 0.5, 0.2336], ["N", 0.5, 0.8333, 0.2336], ["N", 0.5, 0.3333, 0.2336], ["N", 0.6667, 0.6667, 0.2336], ["N", 0.8333, 1.0, 0.2336], ["N", 0.6667, 0.1667, 0.2336], ["N", 0.8333, 0.5, 0.2336], ["N", 0.0, 0.8333, 0.2336], ["N", 1.0, 0.3333, 0.2336], ["H", 0.3333, 1.0, 0.2552], ["H", 0.1667, 0.1667, 0.2552], ["H", 0.3333, 0.5, 0.2552], ["H", 0.5, 0.8333, 0.2552], ["H", 0.6667, 0.6667, 0.2552], ["H", 0.6667, 0.1667, 0.2552], ["H", 0.8333, 0.5, 0.2552], ["H", 0.0, 0.8333, 0.2552], ["H", 1.0, 0.3333, 0.2552], ["O", 0.7408, 0.3701, 0.7164], ["O", 0.3401, 0.3841, 0.9166], ["Be", 0.3999, 0.9364, 0.8143], ["O", 0.56, 0.5121, 0.6353], ["Al", 0.1553, 0.0983, 0.6529], ["Al", 0.8436, 0.8444, 0.9422], ["Al", 0.4666, 0.1504, 0.6544], ["Be", 0.8462, 0.6837, 0.8212], ["O", 0.0444, 0.5609, 0.7184], ["O", 0.7655, 0.476, 0.8745], ["O", 0.1367, 0.9587, 0.6741], ["Be", 0.457, 0.412, 0.6592], ["O", 0.6848, 0.1387, 0.7571], ["O", 0.1305, 0.8397, 0.8755], ["O", 0.2341, 0.7301, 0.7709], ["Al", 0.6761, 0.8702, 0.6692], ["O", 0.9487, 0.5857, 0.8223], ["Al", 0.8738, 0.4299, 0.7951], ["O", 0.8201, 0.0378, 0.6756], ["Be", 0.198, 0.9839, 0.8934], ["O", 0.4922, 0.3072, 0.6741], ["Al", 0.805, 0.6066, 0.7644], ["O", 0.8583, 0.1969, 0.6319], ["O", 0.5424, 0.5246, 0.8757], ["Al", 0.9719, 0.0452, 0.8922], ["O", 0.2141, 0.0352, 0.729], ["O", 0.8934, 0.0046, 0.8596], ["O", 0.4108, 0.9209, 0.7298], ["Be", 0.5677, 0.1995, 0.9491], ["O", 0.0025, 0.2149, 0.9065], ["O", 0.4378, 0.0558, 0.6869], ["O", 0.3532, 0.4442, 0.6721], ["O", 0.8501, 0.1749, 0.9624], ["O", 0.8651, 0.7129, 0.9625], ["Be", 0.7679, 0.2554, 0.6483], ["O", 0.1586, 0.8635, 0.9626], ["Be", 0.0097, 0.7556, 0.9442], ["Al", 0.8845, 0.4869, 0.6947], ["Be", 0.6943, 0.5678, 0.8683], ["O", 0.6977, 0.3095, 0.9647], ["O", 0.8039, 0.9224, 0.9117], ["O", 0.1679, 0.1863, 0.6839], ["O", 0.9643, 0.822, 0.9185], ["Be", 0.6736, 0.0011, 0.7513], ["Al", 0.1662, 0.3327, 0.9237], ["Be", 0.4982, 0.8642, 0.8508], ["Al", 0.0832, 0.5873, 0.7552], ["O", 0.5861, 0.1969, 0.867], ["O", 0.9715, 0.9812, 0.7104], ["Al", 0.3838, 0.0655, 0.7226], ["O", 0.7722, 0.9731, 0.7322], ["Be", 0.414, 0.9222, 0.8997], ["Be", 0.9593, 0.3322, 0.897], ["Al", 0.4985, 0.7602, 0.9432], ["O", 0.8677, 0.3482, 0.6715], ["Be", 0.242, 0.8431, 0.8558], ["O", 0.5138, 0.4677, 0.9623], ["Al", 0.3949, 0.783, 0.7531], ["O", 0.3047, 0.3389, 0.7275], ["O", 0.3774, 0.6382, 0.7353], ["O", 0.4659, 0.4471, 0.7675], ["Al", 0.5449, 0.4964, 0.8006], ["Al", 0.5934, 0.3854, 0.7047], ["Al", 0.1399, 0.812, 0.6672], ["O", 0.5239, 0.895, 0.9161], ["Al", 0.393, 0.8113, 0.6521], ["O", 0.0103, 0.4406, 0.7768], ["O", 0.7299, 0.6131, 0.7967], ["O", 0.7129, 0.8984, 0.6322], ["O", 0.5153, 0.895, 0.8199], ["O", 0.323, 0.9835, 0.9117], ["Al", 0.309, 0.0035, 0.9477], ["O", 0.5648, 0.8672, 0.7685], ["Be", 0.7106, 0.6491, 0.707], ["Be", 0.923, 0.915, 0.7968], ["Al", 0.0187, 0.3871, 0.6498], ["O", 0.4435, 0.9721, 0.6337], ["O", 0.32, 0.5491, 0.8741], ["O", 0.0539, 0.6657, 0.923], ["O", 0.1535, 0.5009, 0.6733], ["O", 0.4843, 0.5913, 0.8183], ["O", 0.8174, 0.3111, 0.9116], ["Be", 0.1248, 0.0417, 0.7023], ["Be", 0.4379, 0.5263, 0.9], ["O", 0.3535, 0.6583, 0.6339], ["O", 0.3177, 0.1489, 0.6339], ["O", 0.5469, 0.2774, 0.9226], ["O", 0.0077, 0.6391, 0.673], ["Be", 0.0877, 0.5602, 0.9344], ["O", 0.9847, 0.6687, 0.7693], ["Be", 0.8633, 0.0546, 0.6433], ["Be", 0.1445, 0.6116, 0.691], ["Be", 0.3718, 0.2943, 0.7535], ["O", 0.6637, 0.8177, 0.961], ["Be", 0.6164, 0.8764, 0.7988], ["O", 0.5966, 0.8023, 0.8618], ["O", 0.9818, 0.4952, 0.6274], ["O", 0.3332, 0.1708, 0.9596], ["Al", 0.6675, 0.3113, 0.8942], ["O", 0.5209, 0.8603, 0.6788], ["O", 0.0117, 0.4337, 0.869], ["Be", 0.4286, 0.9081, 0.6972], ["O", 0.4542, 0.0938, 0.8109], ["O", 0.1559, 0.3705, 0.632], ["Be", 0.8683, 0.0322, 0.7051], ["O", 0.636, 0.2516, 0.6348], ["O", 0.2395, 0.8388, 0.8228], ["O", 0.4977, 0.2426, 0.7347], ["O", 0.3855, 0.8697, 0.8686], ["O", 0.1238, 0.2825, 0.9595], ["Al", 0.6724, 0.2762, 0.7474], ["O", 0.0015, 0.9787, 0.7683], ["O", 0.75, 0.54, 0.685], ["Be", 0.2703, 0.3283, 0.6956], ["O", 0.747, 0.4224, 0.7703], ["O", 0.7992, 0.7143, 0.7368], ["O", 0.9772, 0.8259, 0.8112], ["Al", 0.8454, 0.3212, 0.9487], ["Be", 0.1642, 0.0582, 0.7591], ["Al", 0.4678, 0.5988, 0.8533], ["O", 0.4802, 0.0475, 0.9615], ["O", 0.1305, 0.471, 0.9145], ["O", 0.1423, 0.0808, 0.8973], ["O", 0.9594, 0.004, 0.9616], ["Al", 0.427, 0.5153, 0.7365], ["O", 0.7686, 0.8916, 0.8069], ["Be", 0.9827, 0.6283, 0.6393], ["O", 0.512, 0.3331, 0.8155], ["O", 0.8536, 0.6553, 0.6313], ["Al", 0.6324, 0.8387, 0.8991], ["Al", 0.8801, 0.8998, 0.7405], ["Al", 0.7737, 0.8565, 0.8435], ["O", 0.1316, 0.7792, 0.6307], ["O", 0.004, 0.0496, 0.6321], ["O", 0.7059, 0.7351, 0.6789], ["Al", 0.086, 0.7494, 0.8018], ["O", 0.9954, 0.4739, 0.9609], ["O", 0.5294, 0.6716, 0.9154], ["Be", 0.0353, 0.758, 0.9006], ["Be", 0.2696, 0.4981, 0.6543], ["Al", 0.7196, 0.6173, 0.6551], ["O", 0.3421, 0.6858, 0.9607], ["Be", 0.1696, 0.5067, 0.8814], ["Al", 0.588, 0.235, 0.8314], ["O", 0.5675, 0.5243, 0.7163], ["O", 0.776, 0.3288, 0.8251], ["Be", 0.9719, 0.147, 0.955], ["O", 0.271, 0.7814, 0.6811], ["Be", 0.399, 0.1911, 0.7999], ["Al", 0.4332, 0.3316, 0.9391], ["O", 0.7764, 0.6979, 0.8494], ["O", 0.2943, 0.1687, 0.7762], ["Al", 0.887, 0.4611, 0.8511]]}, "definitions": "The barrier for holes is the channel's valence edge less the insulator's, and that for electrons is the insulator's conduction edge less the channel's. By our own rule, the glass's valence edge passes over one filled level for every 20 anions, which in oxides usually puts it 0.2 to 0.7 eV under the highest, and with nitrogen can put it further. Its conduction edge passes over up to as many empty levels that are spread over fewer than ten atoms.", "run_times": ["r²SCAN and HSE06 on the channel's crystal (4 atoms): 11 s on 16 vCPUs (Intel Xeon).", "melt, quench and vibrations of the glass with PET-MAD, 6 runs (135 atoms): 2,128 to 3,064 s each on 4 vCPUs (AMD EPYC).", "r²SCAN relaxation of the glass in the DFT code, 6 runs (135 atoms): 170 to 282 s each on 16 vCPUs (AMD EPYC, Intel Xeon).", "levels of the glass in the DFT code, once with HSE06 and twice with dielectric-dependent PBE0, 6 runs (135 atoms): 142 to 281 s each on 16 vCPUs (AMD EPYC, Intel Xeon).", "melt and quench of the insulator on the channel with PET-MAD, 10 runs (321 atoms): 1,097 to 2,917 s each on 16 vCPUs (AMD EPYC, Intel Xeon).", "r²SCAN relaxation of the stack in the DFT code, 10 runs (411 atoms): 335 to 774 s each on 16 vCPUs (AMD EPYC, Intel Xeon)."]}